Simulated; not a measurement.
{"formula": "Ba2TiS4", "space_group": "P2_1/m", "property": "surface energy and band edges", "of": {"face": "(1 0 -1)", "termination": "Ba, with S at 0.33 Å beneath it as cut"}, "method": {"name": "r²SCAN+rVV10 on a slab, with HSE06 for the band edges that are marked so", "program": "dft", "known_error": "In our tests on ten faces, ionisation energies were on average 0.4 eV off in HSE06 and 0.8 in r²SCAN, and up to 1.1 and 1.7 too low (MgO), and seven faces' affinities 0.3 and 0.4 eV off on average, and up to 0.9 and 1.2; the surface energy is untested."}, "notes": ["The cut breaks 12.8 Ba–S (3.17 to 3.72 Å) bonds per nm², for the two new faces together.", "The slab is bare and stoichiometric. A learned potential (PET-OMat) chose its cut and starting positions, from which r²SCAN+rVV10 relaxed it, with its middle held. A reconstruction may have been missed.", "The remaining notes are on the crystal's structure and ground state.", "The gap in r²SCAN+rVV10 is typically 20 to 30% too narrow, by our tests."], "structure": {"cell": {"a": 6.809, "b": 6.763, "c": 8.972, "beta": 109.54}, "sites": [["Ba", "2e", 0.2054, 0.25, 0.0388], ["Ba", "2e", 0.299, 0.25, 0.5794], ["Ti", "2e", 0.791, 0.25, 0.2116], ["S", "2e", 0.5777, 0.25, 0.3582], ["S", "2e", 0.63, 0.25, 0.9462], ["S", "4f", -0.0097, 0.0059, 0.7241]], "relaxed_in": "r²SCAN+rVV10", "starting_structure": "a calculated one from the Alexandria database", "slab": {"atoms": 42, "thickness_A": 18.6, "surface_cell": {"a": 6.76, "b": 9.27, "gamma": 90.0}}}, "values": {"surface_energy_J_per_m2": 0.41, "ionisation_energy_eV": 4.64, "electron_affinity_eV": 2.01, "ionisation_energy_hse06_eV": 4.96, "electron_affinity_hse06_eV": 1.66, "gap_at_face_eV": 2.63, "tensile_surface_stress_averaged_over_directions_N_per_m": 0.1, "outer_atoms_move_out_from_slab_middle_A": {"Ba": -0.15}}, "ground_state": {"method": "r²SCAN+rVV10", "program": "dft", "energy_above_hull_meV_per_atom": 0, "magnetic_order": "none"}, "run_times": {"this_property": ["The learned potential PET-OMat, first guess at the structure, which DFT may not use (14 atoms): 11 s on 4 vCPUs (AMD EPYC).", "The learned potential PET-OMat, screening and relaxations of candidate slabs, 3 runs (at most 128 atoms): from 32 s (1 face) to 14 min (14 faces) on 16 vCPUs (AMD EPYC), summing to 15 min.", "r²SCAN+rVV10 relaxation in a fixed cell, 6 runs (cell with vacuum): from 11 s (28 atoms, 9 k-points, 6 steps) to 40 s (42 atoms, 6 k-points, 6 steps) on 16 vCPUs, summing to 2.9 min.", "r²SCAN+rVV10 single point, 7 runs (cell with vacuum): from 5 s (28 atoms, 9 k-points) to 28 s (42 atoms, 9 k-points) on 16 vCPUs, summing to 2.0 min.", "r²SCAN+rVV10 single point, 5 runs: from 8 s (14 atoms, 3×3×3 k-mesh) to 23 s (28 atoms, 4 k-points, cell with vacuum) on 4 vCPUs (Intel Xeon), summing to 73 s.", "r²SCAN+rVV10 single point with band energies, 3 runs (42 atoms, 9 k-points, cell with vacuum): from 26 s (bands at 20 k-points) to 59 s (bands at 16 k-points) on 16 vCPUs, summing to 2.2 min.", "r²SCAN+rVV10 single point with band energies, 2 runs (14 atoms, bands at 1 k-point): 18 s (3×3×3 k-mesh) and 19 s (24 k-points) on 4 vCPUs (Intel Xeon).", "HSE06 single point with band energies (14 atoms, 24 k-points, bands at 3 k-points): 29 s on 16 vCPUs (Intel Xeon).", "HSE06 single point, 3 runs (28 atoms, 4 k-points, cell with vacuum): 32 to 58 s each on 16 vCPUs (Intel Xeon), summing to 2.5 min.", "Together these used 6.9 vCPU-hours.", "These runs were for 3 cuts of its faces together."]}}